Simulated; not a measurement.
{"formula": "AsTe", "space_group": "I4/mmm", "property": "orbital make-up of the electronic states", "method": {"name": "r²SCAN+rVV10, with Löwdin's projections of the states", "program": "our DFT code", "known_error": "In our tests on 61 crystals, our DFT code and VASP agreed within 0.05 eV on a centre and 1 point on a share nine times in ten, but another choice of orbitals often changes a share by 10 to 60% of itself, and typically moves a centre by 0.1 eV, or by 0.3 for an early metal's d and 0.7 for a metal's p."}, "notes": ["Our DFT code projects the states on free atoms' orbitals, made orthogonal by Löwdin's method, and our own script averages over energy, so counts and shares are approximate.", "A shell's centre is the mean energy of the middle 80% of its filled states, over all its element's atoms, and its marks are the means around their 10% and 90% points. Its count includes its share of the bonds, so a formally empty shell has one too.", "Energies are from the Fermi level, and states are counted down to −17 eV. A shell may have gaps between its marks, so its centre is a mean and needn't be a level. Weight in a distant band can pull a mark far out, and the centre too.", "Densities of states are of both spins, and are converged to about 5%, except beside narrow peaks and in dips. Those at the Fermi level are averaged over about 0.1 eV, so beside a steep edge they take in its tail.", "The rest of the states lies in shells that aren't named, such as most elements' outer s, or in no orbital, as between the atoms.", "These states are calculated without spin–orbit coupling, which would split Te 5p."], "caution": "The crystal's structure or ground state is in some doubt; see the notes after the results.", "values": {"filled_shells": {"As 4s": {"electrons_per_atom": 1.9, "centre_eV": -10.91, "lower_mark_eV": -13.8, "upper_mark_eV": -4.7}, "As 4p": {"electrons_per_atom": 3.2, "centre_eV": -3.67, "lower_mark_eV": -8.8, "upper_mark_eV": -1.1}, "Te 5s": {"electrons_per_atom": 1.9, "centre_eV": -11.67, "lower_mark_eV": -13.8, "upper_mark_eV": -6.1}, "Te 5p": {"electrons_per_atom": 3.9, "centre_eV": -3.57, "lower_mark_eV": -7.6, "upper_mark_eV": -0.9}}, "states_at_the_fermi_level_per_eV_per_atom": 0.31, "mean_states_per_eV_per_atom_in_ranges_from_the_fermi_level": {"−1.5 to 0 eV": 0.45, "−0.3 to 0 eV": 0.32, "0 to 0.3 eV": 0.34, "0 to 1.5 eV": 0.48}, "shares_at_the_fermi_level_percent": {"Te 5p": 51, "As 4p": 39, "Te 5s": 4, "As 4s": 4, "the rest": 3}, "states_at_the_fermi_level_per_eV_per_atom_of_its_element": {"As 4s": 0.022, "As 4p": 0.24, "Te 5s": 0.023, "Te 5p": 0.32}}, "structure": {"cell": {"a": 5.911, "c": 6.17}, "sites": [["As", "4e", 0, 0, 0.1997], ["Te", "4d", 0, 0.5, 0.25]], "relaxed_in": "r²SCAN+rVV10", "starting_structure": "a calculated one from the Alexandria database"}, "ground_state": {"method": "r²SCAN+rVV10", "program": "our DFT code", "energy_above_hull_meV_per_atom": 114, "magnetic_order": "none"}, "notes_on_the_results": {"notes": ["Within 1.5 eV of the Fermi level the density of states, per eV and atom and averaged over about 0.1 eV, is highest (0.62) at the upper end of that range. Within 1.5 eV of the Fermi level it is lowest (0.31) at the Fermi level.", "The remaining notes are on the crystal's structure and ground state.", "Another structure of this formula, one built by analogy with a form of SbTe, in space group P-3m1, whose strongest bonds, judged by their lengths, form layers, lies 77 meV per atom below the crystal."]}, "run_times": {"this_property": ["Our DFT code, r²SCAN+rVV10 single point with density of states (4 atoms, 9×9×9 k-mesh, 16×16×16 k-mesh for the density of states): 12 s on 16 vCPUs (Intel Xeon)."]}}